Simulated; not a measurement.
{"defect": "a vacancy of O", "place": "2.7 Å into the amorphous SiO₂ from interface 2, the first interface of SiO₂ with Hf₀.₅Zr₀.₅O₂", "stack": "Hf₀.₅Zr₀.₅O₂/SiO₂ on Si(001)", "series": ["the O vacancy in a stack of Hf₀.₅Zr₀.₅O₂/SiO₂ on Si(001), by its depth at interface 2, the first interface of SiO₂ with Hf₀.₅Zr₀.₅O₂"], "model": "The clean cell has 289 atoms and is 10.9 × 10.9 Å in the plane. It repeats 16 Å of Si, 6 Å of amorphous SiO₂, 10 Å of amorphous Hf₀.₅Zr₀.₅O₂ and 6 Å of amorphous SiO₂, with no vacuum. The cell is a periodic stack of 16 Å of Si(001), at its own r²SCAN lattice in the plane, and 10 Å of amorphous Hf₀.₅Zr₀.₅O₂, of about 7.5 g/cm³, with 6 Å of amorphous SiO₂ between them on each side. The channel's two faces have 24 Si–O and 4 Si–H bonds, and 2 Si–Si between their own atoms. The film has just enough oxygen to close every shell. The learned potentials NEP89 and PET-MAD melted the film and cooled it over about 160 ps, with restraints that kept the faces' chosen bonds, the layers and a small dipole, and kept it from crystallising. It was chosen from several such quenches for a clean gap and a weak field in the channel, in r²SCAN, as HfO₂/SiO₂ on Si(001), whose elements were then changed. r²SCAN made and undid 12 defects in it, to let it settle, and relaxed its atoms and its period. A real interface has many local structures, and this is only one model.", "method": "Plane-wave PAW DFT in our DFT code, with waves that fade out about a cutoff of 510 eV and end at 561, the one k-point (¼, ¼, ¼) and 0.01 eV of Gaussian smearing. The meta-GGA r²SCAN and the screened hybrid HSE06 each relaxed all the atoms, at a fixed lattice. The learned potential PET-MAD, which knows no charge, relaxed 48 starts near this site and proposed 12 forms. Rough neutral single points, and then the relaxed states' orbitals, suggested which charges could be stable with the Fermi level between about -1.6 and 2.7 eV on HSE06's scale below. No charge past ±4 was tried, nor past ±2 in a cell that differs from the clean one only by an O atom or an added H. r²SCAN relaxed the likeliest forms, and some that were built by rule, with the charge +2, +1 or 0. In each charge that it held, it also relaxed any new form among the lowest two that another learned potential found from those forms and 32 or more distortions. That search had two rounds, whose starts and forms are counted together, repeats included. The second had more and other distortions, and handed up to twice as many forms to r²SCAN. In both functionals the bare vacancy's +1 also had starts with only one of its two neighbours puckered. HSE06 relaxed the lowest of them and further starts, with the charge +2, +1 or 0. Each charge's lowest state was then solved again, in every functional, with a free spin and a search for lower electronic states. A charge counts only if it stays at the defect. Its periodic images are removed by this study's own solution of Komsa and Pasquarello's model, with a Gaussian charge and a fitted dipole between layers of calculated permittivity, lined up at the far atoms. As a check, HSE06 relaxed each state again in a cell of twice the area, without that search. A layer's band edges are calculated apart, in the same functional on a k-mesh, and lined up by the potential at its inner atoms. They are the bulk material's, and lack a thin layer's confinement, though a monolayer's are those of the lone sheet. A crystal's have r²SCAN's shift from spin–orbit coupling, which nothing else has, and a glass's lie in the tails of its bands. No energy has vibrations or temperature.", "known_errors": "Against 10 measured levels of dangling bonds at Si and SiC under SiO₂, HSE06 was 0.58 eV off on average (28% of the gap). That failed our check, as it did no better between like cases than predicting no change. On Si its +1/0 levels were on average 0.31 eV too low (28%), and its 0/−1 levels 0.13 eV too high (12%). On SiC those of a C adatom over a second-layer C, which may not be the measured centre, were 2.01 eV too high (62%). Against 46 measured levels of main-group defects in bulk crystals, placed in the middle of such stacks' channels, HSE06 gave a value for 43, and was 0.13 eV off on average (7% of the gap). That missed our marks, but beat predicting no change between like cases. Against 24 measured levels of transition metals placed likewise, HSE06 was 0.18 eV off on average (13% of the gap). That passed our check. Against 9 measured levels in insulators, which are less surely assigned, HSE06 gave a value for 7, and was 0.54 eV off on average (8% of the insulator's calculated gap), mostly too low. That missed our marks, but beat predicting no change between like cases. Against 36 measured valence offsets at insulators, HSE06 was 0.73 eV off on average (36% of their size), mostly too low. That missed our marks, but beat predicting no change between like cases. HSE06's isotropic hyperfine couplings were a median of 22% from 9 measured ones. That missed our marks, but beat predicting no change between like cases. This stack's HSE06 barrier for holes from Si into amorphous SiO₂, as a mean over its interfaces, is 0.60 eV (13%) under the median of 4 laboratories' measurements. This stack's HSE06 barrier for electrons from the valence edge of Si into amorphous SiO₂, as a mean over its interfaces, is 0.63 eV (15%) under the median of 2 laboratories' measurements. A 4×4 k-mesh moved r²SCAN's formation energies of seven defects by up to 0.03 eV (about 1%) in a stack on Si that is 12 Å wide, and a Si vacancy's by 0.18 eV (about 5%) in one of 11 Å. The search for forms had one round unless the method says two, and it can miss a lower one, above all in a glass. After one round, a harder search put some charge over 0.1 eV lower in r²SCAN in 18 of 70 random defects, by 0.55 eV on average (19% of those formation energies) and up to 1.3. After two, a third round did so in 8 of 50 others, by 0.47 eV on average (23% of those formation energies) and up to 1.0. A state with fewer than two unpaired electrons had our DFT code's light search for lower electronic states, and its standard one lowered none of 180 such states. In 139 defects, VASP's r²SCAN levels on the same structures differed by 0.02 eV on average (0.8% of the first layer's HSE06 gap).", "notes": ["A cell of twice the area moves HSE06's energy of charge +2 by +0.20 eV, so the values aren't converged to better than that.", "The defect may have further levels in its own layer's wider gap, since a charge whose orbital lies in the bands of Si can't be kept on it here.", "At a level outside the gap of Si, one of the two charges would in time give its carrier to those bands. It stays at the defect here, since this thin cell's gap is wider or its own atoms hold it."], "conventions": "Edges, levels and orbitals count from each functional's own valence edge of Si, where that layer comes nearest to the defect. A formation energy has the Fermi level there, and exchanges atoms with O₂ molecules. Atoms keep their numbers in the clean stack. The near atoms' places count from the defect's centre, with z across the layers. Each is at its periodic image nearest that, so a bond may cross the cell's edge. An IAO charge is an atom's charge in our DFT code's intrinsic atomic orbitals. A distortion includes any shift of whole layers against each other, which so small a cell can exaggerate.", "the_site_in_the_clean_stack_in_HSE06": {"atoms": [{"atom": "O169", "bonds_angstrom": ["Si 1.619", "Si 1.621"], "bond_angles_degrees": [131.3], "iao_charge": -0.93}], "distances_between_its_neighbours_angstrom": [2.95]}, "band_edges_eV": {"HSE06": {"Si": {"valence": 0.0, "conduction": 1.13}, "amorphous SiO₂": {"valence": -3.68, "conduction": 3.79}, "amorphous Hf₀.₅Zr₀.₅O₂": {"valence": -3.1, "conduction": 2.2}}, "HISS": {"Si": {"valence": 0.0, "conduction": 1.41}, "amorphous SiO₂": {"valence": -4.19, "conduction": 4.35}, "amorphous Hf₀.₅Zr₀.₅O₂": {"valence": -3.53, "conduction": 2.57}}, "TASK": {"Si": {"valence": 0.0, "conduction": 1.0}, "amorphous SiO₂": {"valence": -3.45, "conduction": 5.05}, "amorphous Hf₀.₅Zr₀.₅O₂": {"valence": -2.84, "conduction": 2.16}}, "r²SCAN": {"Si": {"valence": 0.0, "conduction": 0.76}, "amorphous SiO₂": {"valence": -3.09, "conduction": 3.27}, "amorphous Hf₀.₅Zr₀.₅O₂": {"valence": -2.63, "conduction": 1.59}}, "G₀W₀ from HSE06, in the bulk crystal, on HSE06's scale, with no like correction to the defect's levels": {"known_error": "G₀W₀'s edges aren't shown to be better than the hybrids'. It has no vertex terms or vibrations, its gap of Si is 1.41 eV, or 26% over the 1.12 measured at room temperature, and a start from r²SCAN made seven crystals' gaps 6 to 15% narrower.", "Si": {"valence": -0.55, "conduction": 0.86}}}, "lowest held charges as the Fermi level rises through the gap of Si": {"HSE06": ["+2", "0"], "HISS": ["+2", "0"], "TASK": ["0"], "r²SCAN": ["0"]}, "charge_transition_levels": [{"charges": "+2/+1", "eV": {"HSE06": 0.68, "HISS": 0.75, "TASK": 0.36, "r²SCAN": 0.3}, "against Si": {"in the gap": ["HSE06", "HISS", "TASK", "r²SCAN"]}, "in_HSE06": {"both_charges_can_be_the_lowest": false, "that without the shift of the whole Si against the rest": 9.6, "note": "The two charges differ in their bonds, so the distortion and any relaxation energy include that rebonding, which may have a barrier.", "from the edges of Si, eV": {"over_valence": 0.68, "under_conduction": 0.45}, "from the edges of amorphous SiO₂, eV": {"over_valence": 4.36, "under_conduction": 3.11}, "from the edges of amorphous Hf₀.₅Zr₀.₅O₂, eV": {"over_valence": 3.78, "under_conduction": 1.53}, "eV in a cell of twice the area": 0.51}}, {"charges": "+2/0", "eV": {"HSE06": 0.02, "HISS": 0.18, "TASK": -0.26, "r²SCAN": -0.25}, "against Si": {"in the gap": ["HSE06", "HISS"], "under the valence edge": ["TASK", "r²SCAN"]}, "in_HSE06": {"both_charges_can_be_the_lowest": true, "mass_weighted_distortion_angstrom_root_u": 14.9, "note": "The two charges differ in their bonds, so the distortion and any relaxation energy include that rebonding, which may have a barrier.", "from the edges of Si, eV": {"over_valence": 0.02, "under_conduction": 1.1}, "from the edges of amorphous SiO₂, eV": {"over_valence": 3.71, "under_conduction": 3.76}, "from the edges of amorphous Hf₀.₅Zr₀.₅O₂, eV": {"over_valence": 3.13, "under_conduction": 2.18}, "eV in a cell of twice the area": -0.06}}, {"charges": "+1/0", "eV": {"HSE06": -0.63, "HISS": -0.39, "TASK": -0.87, "r²SCAN": -0.8}, "against Si": {"under the valence edge": ["HSE06", "HISS", "TASK", "r²SCAN"]}, "in_HSE06": {"both_charges_can_be_the_lowest": false, "mass_weighted_distortion_angstrom_root_u": 12.6, "that without the shift of the whole Si against the rest": 11.3, "note": "The two charges differ in their bonds, so the distortion and any relaxation energy include that rebonding, which may have a barrier.", "from the edges of Si, eV": {"over_valence": -0.63, "under_conduction": 1.76}, "from the edges of amorphous SiO₂, eV": {"over_valence": 3.05, "under_conduction": 4.42}, "from the edges of amorphous Hf₀.₅Zr₀.₅O₂, eV": {"over_valence": 2.47, "under_conduction": 2.84}, "eV in a cell of twice the area": -0.64}}], "U = E(q+1) + E(q−1) − 2E(q), in eV, by q": {"+1": {"HSE06": -1.31, "HISS": -1.14, "TASK": -1.23, "r²SCAN": -1.1}}, "charge_states": [{"charge": "+2", "formation_energy_eV": {"HSE06": 5.25, "HISS": 5.4, "r²SCAN": 5.91}, "in_HSE06": {"net_spin_moment_mu_B": 0, "atoms": [{"atom": "Si160", "bonds_angstrom": {"O106": 1.575, "O220": 1.603, "O236": 1.641, "O101": 1.802}, "bond_angles_degrees": [84.1, 103.9, 108.6, 116.8, 117.3, 124.5], "iao_charge": 1.84, "iao_charge_in_the_clean_stack": 1.84}, {"atom": "Si282", "bonds_angstrom": {"O190": 1.587, "O127": 1.611, "O139": 1.621, "O130": 1.701}, "bond_angles_degrees": [99.6, 103.7, 105.2, 113.6, 114.6, 117.4], "iao_charge": 1.72, "iao_charge_in_the_clean_stack": 1.76}], "distances_across_the_defect_angstrom": {"Si160–Si282": 4.67}, "new_bonds_angstrom": {"O101–Si160": 1.8, "O130–Si282": 1.7, "O165–Zr274": 2.45}, "largest_move_of_a_host_atom_angstrom": {"within 5 Å": 1.07, "beyond": 0.57}, "included_correction_for_periodic_images_eV": -0.11, "near_atoms_angstrom": {"O139": [0.44, 0.99, 2.07], "O220": [0.12, -2.06, -1.35], "Si282": [0.49, -0.6, 2.41], "Si160": [-1.28, -1.44, -1.83], "O127": [-0.82, -1.47, 2.07], "O236": [-2.42, -1.19, -0.67], "O106": [-0.99, -0.25, -2.82], "O190": [1.86, -1.29, 2.03], "Si251": [1.61, -2.79, -1.29], "O237": [2.94, -1.95, -0.82], "O143": [-2.83, 0.16, 2.34], "Hf140": [0.01, 3.15, 2.01], "O242": [3.06, 2.22, 0.31], "Si271": [-2.21, -1.23, 2.86], "O99": [1.08, 1.2, -3.47], "Si95": [-0.08, 0.25, -4.12], "O130": [0.49, -0.52, 4.11], "Si119": [-3.6, -2.22, -1.19], "O101": [-2.59, -2.37, -2.64]}}, "change of HSE06's formation energy in a cell of twice the area, eV": 0.2, "higher_forms_without_the_electronic_search": {"r²SCAN": [{"eV_higher": 0.87, "net_spin_moment_mu_B": 0, "new_bonds_angstrom": {"Si84–O106": 1.67, "Si95–Si160": 2.42, "O130–Si282": 1.7, "O142–Zr230": 2.76, "O165–Zr274": 2.41}, "broken_bonds_angstrom": {"Si84–Si95": 3.02, "O106–Si160": 3.05}}]}}, {"charge": "+1", "formation_energy_eV": {"HSE06": 5.93, "HISS": 6.14, "r²SCAN": 6.21}, "in_HSE06": {"net_spin_moment_mu_B": 1, "atoms": [{"atom": "Si160", "bonds_angstrom": {"O106": 1.613, "O220": 1.637, "O236": 1.643}, "bond_angles_degrees": [107.1, 107.8, 118.2], "iao_charge": 1.38, "iao_charge_in_the_clean_stack": 1.84}, {"atom": "Si282", "bonds_angstrom": {"O190": 1.585, "O127": 1.61, "O139": 1.621, "O130": 1.71}, "bond_angles_degrees": [98.5, 103.0, 104.9, 113.7, 115.4, 118.1], "iao_charge": 1.72, "iao_charge_in_the_clean_stack": 1.76}], "distances_across_the_defect_angstrom": {"Si160–Si282": 3.76}, "new_bonds_angstrom": {"O130–Si282": 1.71}, "largest_move_of_a_host_atom_angstrom": {"within 5 Å": 0.95, "beyond": 0.29}, "hirshfeld_spins": {"Si160": 0.67}, "hyperfine_couplings_MHz": [{"atom": "Si160", "isotope": "Si-29", "isotropic": -1103.1, "principal_values": [-1210.6, -1049.6, -1049.1]}, {"atom": "O220", "isotope": "O-17", "isotropic": -111.8, "principal_values": [-129.4, -103.7, -102.4]}, {"atom": "O236", "isotope": "O-17", "isotropic": -108.4, "principal_values": [-124.8, -100.8, -99.7]}, {"atom": "O106", "isotope": "O-17", "isotropic": -48.9, "principal_values": [-69.8, -38.9, -38.0]}], "localised_orbitals": [{"eV": -0.89, "spin": "up", "filling": 1.0, "share_on_the_near_atoms": 0.51, "largest_shares": {"Si160": 0.33}}], "included_correction_for_periodic_images_eV": -0.18, "near_atoms_angstrom": {"Si160": [-0.69, -0.69, -1.12], "O220": [0.64, -1.59, -0.8], "O139": [0.51, 0.98, 2.12], "Si282": [0.55, -0.62, 2.43], "O236": [-2.16, -1.26, -0.64], "O127": [-0.76, -1.49, 2.1], "O106": [-0.77, -0.47, -2.71], "O190": [1.94, -1.3, 2.06], "Si251": [1.85, -2.64, -1.09], "O143": [-2.75, 0.18, 2.33], "Hf140": [0.09, 3.15, 1.96], "Si271": [-2.17, -1.23, 2.84], "O242": [3.07, 2.2, 0.34], "O99": [1.07, 1.17, -3.5], "O237": [3.33, -2.08, -0.68], "Si95": [-0.09, 0.15, -4.06], "Si119": [-3.35, -2.15, -1.33], "O130": [0.54, -0.54, 4.14]}}, "change of HSE06's formation energy in a cell of twice the area, eV": 0.03, "higher_forms_without_the_electronic_search": {"HSE06": [{"eV_higher": 1.28, "net_spin_moment_mu_B": 1, "new_bonds_angstrom": {"O101–Si160": 1.8}}], "r²SCAN": [{"eV_higher": 0.45, "net_spin_moment_mu_B": 1, "new_bonds_angstrom": {"O165–Zr274": 2.24, "O190–Zr230": 2.47, "O220–Si282": 1.79, "Zr245–O249": 2.58}, "broken_bonds_angstrom": {"O132–Hf285": 3.24, "Zr136–O165": 2.89, "O139–Zr230": 3.57, "Zr208–O273": 3.09, "O215–Zr274": 3.1, "Hf239–O273": 2.9, "Hf239–O286": 3.4}}, {"eV_higher": 1.3, "net_spin_moment_mu_B": 1, "new_bonds_angstrom": {"O101–Si160": 1.8, "O165–Zr274": 2.38}}]}}, {"charge": "0", "formation_energy_eV": {"HSE06": 5.3, "HISS": 5.75, "r²SCAN": 5.42}, "in_HSE06": {"net_spin_moment_mu_B": 0, "atoms": [{"atom": "Si160", "bonds_angstrom": {"O220": 1.628, "O106": 1.636, "O236": 1.647, "Si282": 2.407}, "bond_angles_degrees": [96.3, 100.9, 101.2, 102.9, 123.1, 135.6], "iao_charge": 1.39, "iao_charge_in_the_clean_stack": 1.84}, {"atom": "Si282", "bonds_angstrom": {"O190": 1.633, "O139": 1.643, "O127": 1.652, "Si160": 2.407}, "bond_angles_degrees": [98.8, 104.3, 104.4, 110.7, 118.1, 119.4], "iao_charge": 1.32, "iao_charge_in_the_clean_stack": 1.76}], "distances_across_the_defect_angstrom": {"Si160–Si282": 2.41}, "new_bonds_angstrom": {"Si160–Si282": 2.41}, "largest_move_of_a_host_atom_angstrom": {"within 5 Å": 0.4, "beyond": 0.15}, "included_correction_for_periodic_images_eV": 0.0, "near_atoms_angstrom": {"Si160": [-0.45, -0.86, -0.91], "Si282": [0.36, -0.43, 1.32], "O139": [0.33, 1.1, 1.91], "O106": [-0.63, 0.02, -2.27], "O220": [0.75, -1.87, -1.34], "O236": [-1.99, -1.38, -0.59], "O127": [-0.68, -1.4, 2.16], "O190": [1.84, -0.99, 1.71], "O143": [-2.71, 0.19, 2.38], "Si251": [2.05, -2.83, -1.24], "Hf140": [0.01, 3.22, 1.95], "Si271": [-2.07, -1.2, 2.91], "Si95": [-0.03, 0.21, -3.79], "O242": [3.12, 2.17, 0.3], "O99": [1.21, 1.22, -3.52], "Si119": [-3.23, -2.16, -1.3], "O237": [3.44, -2.13, -0.77]}}, "change of HSE06's formation energy in a cell of twice the area, eV": 0.03, "higher_forms_without_the_electronic_search": {"r²SCAN": [{"eV_higher": 0.05, "net_spin_moment_mu_B": 0, "new_bonds_angstrom": {"Si160–Si282": 2.36, "O190–Zr230": 2.47, "Zr245–O249": 2.65}, "broken_bonds_angstrom": {"O139–Zr230": 3.31}}, {"eV_higher": 1.87, "net_spin_moment_mu_B": 0, "new_bonds_angstrom": {"O130–Si282": 1.73}}]}}], "to_add_to_HSE06's_formation_energies_eV": {"with O from amorphous SiO₂ that is in equilibrium with the element Si": -4.29}, "agreement_of_the_functionals": {"formation_energies_of_one_sign": "3 of 3"}, "run_times": ["r²SCAN relaxation in our DFT code, 11 runs (288 to 289 atoms): 153 to 1,836 s each on 16 vCPUs (AMD EPYC, Intel Xeon, Intel Xeon Platinum 8488C).", "search of the defect's forms with the learned potential PET-MAD, 2 runs (288 atoms): 457 to 578 s each on 16 vCPUs (AMD EPYC).", "r²SCAN single point with a search for lower states in our DFT code, 3 runs (288 to 289 atoms): 189 to 559 s each on 32 vCPUs (AMD EPYC, Intel Xeon).", "r²SCAN rough single points on the proposed forms in our DFT code, 2 runs (288 atoms): 110 to 165 s each on 16 vCPUs (AMD EPYC).", "relaxations with a learned potential, and not DFT, 4 runs (288 atoms): 6 to 10 s each on one shared H100.", "HSE06 relaxation in our DFT code, 5 runs (288 to 289 atoms): 392 to 4,867 s each on 32 vCPUs (AMD EPYC, Intel Xeon).", "HSE06 single point with a search for lower states in our DFT code (289 atoms): 1,316 s on 32 vCPUs (AMD EPYC).", "HSE06 relaxation in our DFT code, 8 runs (288 to 577 atoms): 46 to 177 s each on one H100.", "HSE06 single point with a search for lower states in our DFT code, 3 runs (288 atoms): 61 to 71 s each on one H100.", "r²SCAN relaxation in our DFT code, 6 runs (288 to 289 atoms): 18 to 48 s each on one H100.", "r²SCAN single point with a search for lower states in our DFT code (288 atoms): 19 s on one H100.", "HISS single point with a search for lower states in our DFT code, 3 runs (288 atoms): 80 to 94 s each on one H100.", "HISS single point with a search for lower states in our DFT code (289 atoms): 1,552 s on 32 vCPUs (AMD EPYC).", "TASK single point with a search for lower states in our DFT code, 3 runs (288 atoms): 20 to 22 s each on one H100.", "TASK single point with a search for lower states in our DFT code (289 atoms): 173 s on 32 vCPUs (AMD EPYC).", "HSE06 relaxation in our DFT code (578 atoms): 70 s on one H200."]}